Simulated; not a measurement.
{"formula": "ZrCo2RuB", "space_group": "P4/mmm", "property": "magnetic moments under pressure", "method": {"name": "r²SCAN, from cells of slightly less and more volume with the shape and atoms relaxed, at 0 K", "program": "dft", "known_error": "In our tests of r²SCAN on three strongly magnetic metals, the net moment's fall with pressure was within 12% of the measured one in two of them, but three times too small in YFe₂, and in 29 crystals whose d ln m/d ln V was 1 or more, another meta-GGA found no magnetic order in half, and typically differed by a factor of two in the rest."}, "notes": ["The remaining notes are on the crystal's structure and ground state.", "r²SCAN puts the magnetic metals Cr, Fe and Co too low in energy beside many of their compounds, so one that has been made can seem unstable, most of all where that element is among its competing phases.", "r²SCAN can give a metal moments that are too large, or that the real one lacks, and can choose the wrong order."], "values": {"log_moment_slope_with_log_volume": 3.3, "hydrostatic_bulk_modulus_GPa": 206}, "structure": {"cell": {"a": 3.9, "c": 4.066}, "sites": [["Zr", "1a", 0, 0, 0], ["Co", "2e", 0, 0.5, 0.5], ["Ru", "1c", 0.5, 0.5, 0], ["B", "1d", 0.5, 0.5, 0.5]], "relaxed_in": "r²SCAN", "starting_structure": "a calculated one from the Alexandria database"}, "ground_state": {"method": "r²SCAN", "program": "dft", "energy_above_hull_meV_per_atom": 116, "magnetic_order": "antiferromagnetic"}, "notes_on_the_results": {"notes": ["With 2% less and more volume (steps of 0.02 in ln V), and the shape and atoms relaxed, in the same magnetic order, the pressure changes by +4.33 and −3.91 GPa, which is a bulk modulus of 206 GPa. Each 1% of volume changes a by 0.35% and c by 0.30%.", "The integral of the spin density's size, which is 0.46 μB per atom, changes by −6.39% when squeezed and by +6.80% when stretched, so d ln m/d ln V is 3.30."]}, "run_times": {"this_property": ["r²SCAN relaxation in a fixed cell, 5 runs (10 atoms, 726 k-points, spin-polarised, 1 step): 17 to 26 s each on 16 vCPUs (Intel Xeon), summing to 1.7 min."]}}